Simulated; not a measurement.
{"formula": "V2Cl3F", "space_group": "C2/m", "property": "magnetic ground state among collinear orders", "method": {"name": "r²SCAN+U+rVV10 (U = 1 eV on V)", "program": "dft", "known_error": "On oxides and halides with a U in our tests, it told rightly whether a magnet has a net moment or is an antiferromagnet in 158 of 184, missed measured ordered moments by 0.3 μB on average, and gave an order to 10 of 11 that really have none. Its competing phases and elements may have used any of our builds. Put on one zero, their energies agreed within 0.13 meV per atom in nine of ten, but about one magnetic run in fifty ended in another state."}, "notes": ["The moments are spins alone, and a site's is that within a sphere whose radius is about 0.4 of its atom's shortest bond.", "A label such as V1 counts that element's sites, in the structure's order.", "In our tests on five chlorides and bromides, the gap in r²SCAN with a U was up to 1.5 eV too narrow. We have tested no fluoride, whose gap may be several eV too narrow."], "caution": "Some of these results are doubtful; see the notes after them.", "structure": {"cell": {"a": 15.63, "b": 3.519, "c": 11.586, "beta": 127.32}, "sites": [["V", "4i", 0.2303, 0, 0.1116], ["V", "4i", 0.2685, 0, 0.6419], ["Cl", "4i", 0.1097, 0, 0.1838], ["Cl", "4i", 0.3594, 0, 0.524], ["Cl", "4i", 0.3714, 0, 0.0776], ["F", "4i", 0.2043, 0, 0.7553]], "relaxed_in": "r²SCAN+U+rVV10 (U = 1 eV on V)", "starting_structure": "a calculated one from the Alexandria database"}, "values": {"magnetic_order": "antiferromagnetic", "kind_of_order_is_decided_in_this_method": true, "net_moment_μB_per_formula_unit": 0.0, "site_moments_μB": {"V1": [2.26, -2.26], "V2": [2.2, -2.2]}, "list_of_orders": [{"order": "the ground state's order (spins opposed in all of the V1–V2 pairs at 3.39 Å, all of the V1–V1 pairs at 5.92 Å and 1/3 of the V1–V2 pairs at 6.02 Å)", "energy_meV_per_magnetic_atom": -30}, {"order": "spins opposed in all of the V1–V2 pairs at 3.39 Å, none of the V1–V1 pairs at 5.92 Å and 2/3 of the V1–V2 pairs at 6.02 Å", "energy_meV_per_magnetic_atom": -30}, {"order": "spins opposed in half of the V1–V2 pairs at 3.39 Å, none of the V1–V1 pairs at 5.92 Å and 1/3 of the V1–V2 pairs at 6.02 Å", "energy_meV_per_magnetic_atom": -30}, {"order": "parallel spins", "energy_meV_per_magnetic_atom": 0}]}, "ground_state": {"method": "r²SCAN+U+rVV10", "program": "dft", "energy_above_hull_meV_per_atom": 52}, "notes_on_the_results": {"notes": ["By their coarse meshes of k-points, the list's energies can be several meV off.", "Spins are opposed in all of the V1–V2 pairs at 3.35 Å and in all of the V2–V2 pairs at 3.45 Å. The spins form alternating (1 0 −1) layers, 2.9 Å apart.", "This is the lowest state found from 32 collinear starts. The list's distances and energies, per V, are from rougher runs with fewer k-points, on the structure relaxed from parallel spins. With the two compared states relaxed and with the full k-points, this state lies 44 meV per V below parallel spins. The list leaves out further states, from −30 up.", "By our own fit to the orders' energies, the couplings compete. So a non-collinear order, which this search leaves out, may be lower."]}}